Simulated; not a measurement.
{"formula": "La2CuAlS5", "space_group": "Cmc2_1", "property": "elastic stiffness", "method": {"name": "r²SCAN, from the stresses under strains of about 1% with the atoms relaxed, at 0 K", "program": "dft", "known_error": "In our tests of r²SCAN on semiconductors and insulators without moments, the bulk modulus was typically 6% from the measured one (167 crystals), and the shear modulus 4%, mostly too high (57)."}, "notes": ["The constants are the independent ones, in Voigt's notation, with x along a and y in the plane of a and b.", "The first three moduli are a polycrystal's, as Hill's means of Reuss's and Voigt's bounds, and they give the sound speeds and the Debye temperature. The hydrostatic bulk modulus is a single crystal's, in the limit of zero pressure. The minimum conductivity is Cahill's estimate of what vibrations alone would carry in the same solid fully disordered, at high temperature, and isn't the crystal's.", "An elastically stable crystal can still have unstable vibrations.", "The remaining notes are on the crystal's structure and ground state.", "r²SCAN puts Cu's and Ag's filled d levels too high, so such a compound's gap is typically 0.6 to 1.1 eV too narrow, and can close."], "values": {"bulk_modulus_GPa": 72.4, "shear_modulus_GPa": 37.5, "young_modulus_GPa": 96.0, "poisson_ratio": 0.28, "elastically_stable": true, "elastic_constants_GPa": {"C11": 158, "C12": 50.7, "C13": 59.7, "C22": 87.3, "C23": 45.8, "C33": 119, "C44": 29.1, "C55": 49.0, "C66": 46.6}, "density_g_per_cm3": 4.6, "hydrostatic_bulk_modulus_GPa": 69.6, "bulk_modulus_bounds_GPa": [69.6, 75.2], "shear_modulus_bounds_GPa": [36.2, 38.8], "universal_anisotropy_index": 0.45, "bulk_over_shear_modulus": 1.93, "young_moduli_along_x_y_z_GPa": [117, 63.7, 86.9], "linear_compressibilities_along_x_y_z_per_TPa": [2.17, 7.98, 4.23], "longitudinal_sound_speed_km_per_s": 5.16, "transverse_sound_speed_km_per_s": 2.86, "mean_sound_speed_km_per_s": 3.18, "debye_temperature_K": 342, "minimum_lattice_thermal_conductivity_W_per_m_K": 0.79}, "structure": {"cell": {"a": 3.991, "b": 17.136, "c": 11.165}, "sites": [["La", "4a", 0, 0.1146, 0], ["La", "4a", 0, 0.12, 0.3807], ["Cu", "4a", 0, 0.2436, 0.5925], ["Al", "4a", 0, 0.4058, 0.2127], ["S", "4a", 0, 0.0414, 0.6376], ["S", "4a", 0, 0.3057, 0.3497], ["S", "4a", 0, 0.3107, 0.0467], ["S", "4a", 0, 0.3573, 0.6876], ["S", "4a", 0, 0.4915, 0.3892]], "relaxed_in": "r²SCAN", "starting_structure": "a calculated one from the Alexandria database"}, "ground_state": {"method": "r²SCAN", "program": "dft", "energy_above_hull_meV_per_atom": 41, "magnetic_order": "none"}, "run_times": {"this_property": ["r²SCAN relaxation in a fixed cell for the elastic constants, 7 runs (18 atoms, 81 k-points): from 24 s (4 steps) to 48 s (6 steps) on 16 vCPUs (AMD EPYC), summing to 4.7 min."]}}